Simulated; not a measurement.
{"material": "Pm-3m HfIr₃(110) on R-3m Bi(0001)", "family": "joints between two conductors", "design": {"substrate": "Bi", "film": "HfIr3", "fit": 1}, "method": "One abrupt interface between two stoichiometric slabs in vacuum, at 0 K, with the film strained to the substrate. Indices are on the axes of each space group's standard setting. Each crystal was relaxed beforehand in r²SCAN+rVV10 in VASP. The learned potential PET-MAD ranked its faces and endings, and with D3 chose the arrangement, and but for magnetic metals and some other magnets set the film's thinning and inner displacements and each slab's far face, which DFT holds as they are. r²SCAN+rVV10 in our DFT code (PAW, 480 eV, dipole correction) relaxed up to 6 Å on each side of the interface, and the same atoms of each slab alone, for up to three pairs of endings. The values are those of the pair with the highest work of separation less the cost of its two cuts, which is the potential's less what the bare slabs gain in DFT.", "check_against_measurements": {"summary": "The works were compared with published values for 30 pairs. The 6 pairs of solid elements, whose values rest on estimated surface energies, were 0.27 J/m² off (root mean square), but the 24 of a metal on a carbide, nitride or boride, mostly measured as liquid drops and then raised by 28% (the median by which the solid metals' calculated surface energies exceed their liquids' measured surface tensions), were 1.3 J/m² too high on average, and their differences hardly beat predicting none (1.15 against 1.26 J/m²). The work functions of 41 faces, nearly all of elements, were 0.31 eV off, and 0.11 eV too low on average. Works between other compounds, and the distance, are unchecked. About a fifth of the library was added after this comparison: most of its magnets, ordered alloys and semimetals, every crystal of over 24 atoms, and those with Pr, Nd or a noble gas.", "properties": {"work of separation": {"bar": "missed, with an error in a change of 1.18 J/m², against a bar of 0.45 and 1.44 for predicting no change", "least_change_taken_as_resolved": "1.45 J/m²"}, "contact potential": {"bar": "missed, with an error in a change of 0.41 eV, against a bar of 0.30 and 0.82 for predicting no change", "least_change_taken_as_resolved": "0.45 eV"}}}, "warnings": ["Nothing tests how far the two crystals would react in time, or whether this interface could be grown. Other faces, endings or oxygen contents can give very different values."], "caution": "Some of these results are doubtful; see the notes after them.", "substrate": {"formula": "Bi", "space_group": "R-3m", "lattice_lengths_A": [4.524, 4.524, 12.052], "face": "(0001)", "cells_in_the_ending": 1, "outer_planes_before_relaxing": "Bi, Bi at 1.6 Å", "bare_work_function_eV": 4.15}, "film": {"formula": "HfIr3", "space_group": "Pm-3m", "lattice_lengths_A": [3.926, 3.926, 3.926], "face": "(110)", "cells_in_the_ending": 1, "outer_planes_before_relaxing": "Ir₂, HfIr at 1.4 Å, Ir₂ at 2.8 Å", "on_the_relaxed_bare_face": "each element's outermost atom lies at a depth of 0.0 Å for Ir and 1.2 Å for Hf", "note": "The lattice lengths are the unstrained crystal's, and the bare levels the strained film's.", "bare_work_function_eV": 4.71}, "fit": "4 cells of HfIr₃(110) on 5 of Bi(0001), with [001] along [10-10], in 88.6 Å² and 110 atoms; the film is strained by +1.8% and −0.2% in the plane and +0.0% along its normal", "values": {"work_of_separation_J_per_m2": 2.66, "shortest_distance_across_A": 2.66, "contact_potential_eV": 0.56}, "standard_errors": {}, "definitions": {"work_of_separation_J_per_m2": "The energy to part the interface into two relaxed slabs, with the film still strained.", "shortest_distance_across_A": "The shortest distance between an atom of the substrate and one of the film.", "contact_potential_eV": "The film's work function less the substrate's, on the bare faces that join."}, "search": ["the learned potential PET-MAD, with D3's dispersion, relaxed 32 placings of 2 pairs of endings, and has a work of separation of 2.76 J/m² for this one", "Bi ends, before relaxing and in one cell of its face, in Bi, Bi at 1.6 Å", "HfIr₃ ends, before relaxing and in one cell of its face, in Ir₂, HfIr at 1.4 Å, Ir₂ at 2.8 Å"], "other_endings": [], "bonding": "shortest distance across 2.66 Å (Ir–Bi, the film's atom first); contacts within 1.17 times their covalent radii and 0.7 Å of both atoms' shortest: Ir–Bi 29.3 per nm² at 2.66–3.19 Å, Hf–Bi 4.5 per nm² at 3.04–3.25 Å", "structure": {"cell_A": [[0.0, 7.835, 0.0], [-11.309, -3.918, 0.0], [0.0, 0.0, 38.4]], "symbols": "Bi Bi Bi Bi Bi Bi Bi Bi Bi Bi Bi Bi Bi Bi Bi Bi Bi Bi Bi Bi Bi Bi Bi Bi Bi Bi Bi Bi Bi Bi Hf Ir Ir Ir Hf Ir Ir Ir Hf Ir Ir Ir Hf Ir Ir Ir Hf Ir Ir Ir Hf Ir Ir Ir Hf Ir Ir Ir Hf Ir Ir Ir Hf Ir Ir Ir Hf Ir Ir Ir Hf Ir Ir Ir Hf Ir Ir Ir Hf Ir Ir Ir Hf Ir Ir Ir Hf Ir Ir Ir Hf Ir Ir Ir Hf Ir Ir Ir Hf Ir Ir Ir Hf Ir Ir Ir Hf Ir Ir Ir", "substrate_atoms": 30, "positions_from_the_learned_potential_A": [[-9.05, 2.62, 7.14], [-6.79, 3.92, 8.74], [-6.79, 1.3, 11.29], [-9.0, 2.62, 12.91], [-4.78, 1.15, 16.51], [-7.75, 2.36, 17.33], [-4.53, 2.62, 7.14], [-2.27, 3.92, 8.74], [-2.26, 1.3, 11.29], [-4.56, 2.6, 12.82], [-10.59, 4.04, 16.5], [-1.7, 2.29, 17.29], [-6.79, -1.3, 7.14], [-4.53, 0.01, 8.74], [-4.53, 5.22, 11.29], [-6.79, -1.32, 12.88], [-3.77, 3.99, 15.68], [-5.28, -1.71, 17.48], [-0.01, 2.62, 7.14], [-9.05, 0.01, 8.74], [-9.05, -2.61, 11.29], [-0.01, 2.62, 12.92], [-6.76, 4.17, 14.96], [-8.44, -1.56, 17.1], [-2.27, 6.53, 7.14], [-0.01, 0.01, 8.74], [-0.0, 5.22, 11.29], [-2.26, 6.52, 12.91], [-10.6, 0.72, 16.5], [-1.99, 6.35, 17.26], [-7.75, 2.36, 31.26], [-10.57, 2.36, 31.24], [-6.33, 0.4, 30.04], [-9.16, 0.4, 30.04], [-10.57, 2.36, 28.57], [-7.74, 2.36, 28.63], [-9.15, 0.4, 27.22], [-6.34, 0.4, 27.22], [-7.74, 2.36, 25.83], [-10.57, 2.36, 25.83], [-6.33, 0.4, 24.44], [-9.16, 0.4, 24.44], [-10.57, 2.36, 23.03], [-7.74, 2.36, 23.08], [-9.16, 0.38, 21.68], [-6.32, 0.38, 21.66], [-7.8, 2.33, 20.4], [-10.58, 2.35, 20.28], [-6.28, 0.53, 18.89], [-9.21, 0.43, 18.93], [-2.09, 2.36, 31.26], [-4.92, 2.36, 31.24], [-0.67, 0.4, 30.04], [-3.5, 0.4, 30.04], [-4.92, 2.36, 28.57], [-2.09, 2.36, 28.63], [-3.49, 0.4, 27.22], [-0.68, 0.4, 27.22], [-2.09, 2.36, 25.83], [-4.92, 2.36, 25.83], [-0.68, 0.4, 24.44], [-3.5, 0.4, 24.44], [-4.92, 2.36, 23.03], [-2.1, 2.36, 23.06], [-3.5, 0.39, 21.67], [-0.68, 0.4, 21.67], [-2.08, 2.37, 20.34], [-4.9, 2.37, 20.26], [-0.61, 0.36, 18.95], [-3.48, 0.48, 18.87], [-7.75, -1.56, 31.26], [-10.57, -1.56, 31.24], [-6.33, 4.32, 30.04], [-9.16, 4.31, 30.04], [-10.57, -1.56, 28.57], [-7.74, -1.56, 28.63], [-9.15, 4.32, 27.22], [-6.34, 4.32, 27.22], [-7.74, -1.56, 25.83], [-10.57, -1.56, 25.83], [-6.33, 4.32, 24.44], [-9.16, 4.32, 24.44], [-10.58, -1.56, 23.03], [-7.74, -1.56, 23.04], [-9.15, 4.34, 21.68], [-6.33, 4.33, 21.68], [-7.75, -1.55, 20.26], [-10.57, -1.55, 20.24], [-6.34, 4.21, 19.0], [-9.2, 4.29, 18.92], [-2.09, 6.28, 31.26], [-4.92, -1.56, 31.24], [-0.67, 4.32, 30.04], [-3.5, 4.31, 30.04], [-4.92, -1.56, 28.57], [-2.09, 6.28, 28.63], [-3.49, 4.32, 27.22], [-0.68, 4.32, 27.22], [-2.09, 6.28, 25.83], [-4.92, -1.56, 25.83], [-0.68, 4.32, 24.44], [-3.5, 4.32, 24.44], [-4.92, -1.56, 23.06], [-2.09, 6.28, 23.06], [-3.51, 4.33, 21.65], [-0.68, 4.32, 21.67], [-2.1, 6.26, 20.32], [-4.91, -1.55, 20.26], [-0.64, 4.34, 18.9], [-3.53, 4.3, 18.83]], "relaxed_positions_A": [[-9.05, 2.62, 7.14], [-6.79, 3.92, 8.74], [-6.79, 1.3, 11.29], [-9.02, 2.59, 12.93], [-4.71, 1.09, 16.44], [-7.75, 2.35, 17.36], [-4.53, 2.62, 7.14], [-2.27, 3.92, 8.74], [-2.26, 1.3, 11.29], [-4.56, 2.59, 12.87], [-10.6, 4.03, 16.44], [-1.68, 2.3, 17.29], [-6.79, -1.3, 7.14], [-4.53, 0.01, 8.74], [-4.53, 5.22, 11.29], [-6.77, -1.3, 12.9], [-3.87, 3.99, 15.82], [-5.36, -1.69, 17.48], [-0.01, 2.62, 7.14], [-9.05, 0.01, 8.74], [-9.05, -2.61, 11.29], [-0.01, 2.61, 12.93], [-6.86, 4.15, 14.97], [-8.51, -1.55, 17.1], [-2.27, 6.53, 7.14], [-0.01, 0.01, 8.74], [-0.0, 5.22, 11.29], [-2.27, 6.53, 12.93], [-10.6, 0.75, 16.44], [-1.98, 6.37, 17.27], [-7.72, 2.37, 31.24], [-10.55, 2.37, 31.23], [-6.3, 0.41, 30.03], [-9.13, 0.41, 30.02], [-10.55, 2.37, 28.56], [-7.72, 2.37, 28.62], [-9.12, 0.41, 27.21], [-6.31, 0.41, 27.2], [-7.72, 2.37, 25.81], [-10.55, 2.37, 25.81], [-6.31, 0.41, 24.42], [-9.13, 0.41, 24.42], [-10.55, 2.37, 23.03], [-7.73, 2.37, 23.06], [-9.14, 0.39, 21.66], [-6.29, 0.39, 21.65], [-7.76, 2.34, 20.4], [-10.56, 2.36, 20.26], [-6.23, 0.56, 18.87], [-9.2, 0.45, 18.91], [-2.07, 2.37, 31.24], [-4.89, 2.37, 31.23], [-0.65, 0.41, 30.03], [-3.48, 0.41, 30.02], [-4.9, 2.37, 28.56], [-2.06, 2.37, 28.62], [-3.47, 0.41, 27.21], [-0.66, 0.41, 27.2], [-2.07, 2.37, 25.81], [-4.89, 2.37, 25.81], [-0.65, 0.41, 24.42], [-3.48, 0.41, 24.42], [-4.89, 2.37, 23.03], [-2.07, 2.37, 23.05], [-3.48, 0.4, 21.66], [-0.66, 0.41, 21.66], [-2.05, 2.38, 20.32], [-4.86, 2.37, 20.24], [-0.57, 0.38, 18.95], [-3.48, 0.48, 18.87], [-7.72, -1.55, 31.24], [-10.55, -1.55, 31.23], [-6.3, 4.33, 30.03], [-9.13, 4.33, 30.02], [-10.55, -1.55, 28.56], [-7.72, -1.55, 28.62], [-9.12, 4.33, 27.21], [-6.31, 4.33, 27.2], [-7.72, -1.55, 25.81], [-10.55, -1.55, 25.81], [-6.31, 4.33, 24.42], [-9.13, 4.33, 24.42], [-10.56, -1.55, 23.03], [-7.72, -1.55, 23.03], [-9.13, 4.34, 21.66], [-6.31, 4.35, 21.68], [-7.73, -1.54, 20.25], [-10.54, -1.54, 20.22], [-6.29, 4.19, 19.02], [-9.18, 4.29, 18.9], [-2.07, 6.29, 31.24], [-4.89, -1.55, 31.23], [-0.65, 4.33, 30.03], [-3.48, 4.33, 30.02], [-4.9, -1.55, 28.56], [-2.06, 6.29, 28.62], [-3.47, 4.33, 27.21], [-0.66, 4.33, 27.2], [-2.07, 6.29, 25.81], [-4.89, -1.55, 25.81], [-0.65, 4.33, 24.42], [-3.48, 4.33, 24.42], [-4.89, -1.54, 23.06], [-2.06, 6.29, 23.05], [-3.49, 4.34, 21.64], [-0.66, 4.32, 21.66], [-2.08, 6.27, 20.31], [-4.9, -1.54, 20.25], [-0.6, 4.36, 18.9], [-3.54, 4.29, 18.82]], "largest_force_eV_per_A": 0.056}, "notes_on_the_results": {"warnings": ["Bi has few states at its Fermi level, which its faces, strain or doping can therefore move, and it's calculated without spin–orbit coupling.", "The joined cell has rearranged, moving an atom of Bi in Bi by 2.3 Å, and another search could end elsewhere."]}, "run_times": ["structure search with the learned potential PET-MAD and D3 (110 atoms): 359 s on 16 vCPUs (AMD EPYC).", "r²SCAN+rVV10 relaxation of a slab in our DFT code, 3 runs (30 to 110 atoms): 35 to 576 s each on 16 vCPUs (AMD EPYC, Intel Xeon).", "r²SCAN+rVV10 single point of a slab in our DFT code, 2 runs (80 to 110 atoms): 80 to 468 s each on 60 vCPUs (AMD EPYC).", "r²SCAN+rVV10 single point of a slab in our DFT code (30 atoms): 62 s on 16 vCPUs (Intel Xeon)."]}